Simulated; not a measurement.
{"formula": "AuTa2F12", "space_group": "P-1", "property": "refractive index and optical absorption", "method": {"name": "r²SCAN+rVV10 by independent particles, moved to HSE06's gap, without excitons, local fields, phonons or spin–orbit coupling", "program": "dft", "known_error": "We have no test on magnets, and in our tests on 54 other crystals with direct gaps over 1.2 eV, it missed the refractive index measured below the gap by 3% on average."}, "notes": ["In a magnet one shift for all transitions is crude, and those within an ion's own shell, which colour many such crystals, are missing. Local fields would lower the index and the absorption most for light polarised perpendicular to its chains. If p, d or f levels of Au form a band edge, spin–orbit coupling mixes them, which can brighten a weak or forbidden transition, though not one that parity forbids, and can shrink the spread between polarisations.", "Spin–orbit coupling, which is left out, narrows the band gap by an estimated 0.15 eV, and may move the onsets by as much.", "The onsets share the error of HSE06's gap. We have no test on such magnets, and in our tests on 44 magnetic insulators of 3d metals HSE06 missed the measured gap by 0.7 eV on average.", "Coordinates of k are in the reciprocal axes of the conventional cell.", "The remaining notes are on the crystal's structure and ground state.", "Without a U, the gap in r²SCAN+rVV10 of a compound with moments on an open d shell can be several times too narrow.", "With spin–orbit coupling a gap in r²SCAN+rVV10 is usually too narrow, so it needn't be nearer the real one than the gap without.", "r²SCAN+rVV10 can choose the wrong magnetic order, or give one to a crystal that really has none."], "caution": "Some of these results are doubtful; see the notes after them.", "structure": {"cell": {"a": 4.973, "b": 5.268, "c": 8.708, "alpha": 78.97, "beta": 89.99, "gamma": 72.15}, "sites": [["Au", "1a", 0, 0, 0], ["Ta", "2i", 0.2435, 0.5437, 0.7199], ["F", "2i", 0.1289, 0.2311, 0.2755], ["F", "2i", 0.1563, 0.2929, 0.6229], ["F", "2i", 0.179, 0.3136, 0.9226], ["F", "2i", 0.3284, 0.754, 0.5438], ["F", "2i", 0.3141, 0.7672, 0.8703], ["F", "2i", 0.372, 0.6558, 0.2253]], "relaxed_in": "r²SCAN+rVV10", "starting_structure": "a guess, made by putting other elements into another crystal's structure, and relaxing or resizing it with learned potentials"}, "values": {"refractive_index_at_long_wavelengths": 1.59, "electronic_permittivity": 2.54, "refractive_index_at_589_nm": 1.61, "refractive_index_at_589_nm_by_polarisation": {"at 33° from c": 1.57, "at 16° from b": 1.62, "at 41° from a": 1.64}, "birefringence_at_long_wavelengths": 0.064, "birefringence_at_589_nm": 0.071, "abbe_number": 53, "onset_of_direct_absorption_at_1_per_μm_eV": 5.63, "onset_above_band_gap_eV": 2.44, "onset_of_direct_absorption_at_10_per_μm_eV": 6.33, "direct_absorption_at_589_nm_per_μm": 0, "efficiency_of_an_ideal_solar_cell_0.5_μm_thick_by_direct_absorption_percent": 0.1}, "ground_state": {"method": "r²SCAN+rVV10", "program": "dft", "energy_above_hull_meV_per_atom": 19, "magnetic_order": "ferromagnetic", "kind_of_order_is_decided_in_this_method": false}, "notes_on_the_results": {"notes": ["Every transition is moved up by 1.68 eV, which makes the least direct gap 3.76 eV, as in HSE06. The band gap in HSE06 is 3.19 eV, and without a phonon or the flip of a spin nothing is absorbed between the two.", "The transition across r²SCAN+rVV10's least direct gap, at the zone-boundary point k = (0.5, 0, 0), is forbidden or nearly so: its Kane energy 2|p|²/m is under 0.01 eV. No transition at that point up to 3.0 eV higher has a mean Kane energy of 1 eV.", "Direct absorption that is under 1 per μm, but can still matter in a thick piece, begins at the least direct gap of 3.76 eV.", "Some polarisation reaches 1 per μm at 3.78 eV, but from 4.72 to 5.61 eV none does, and only at 6.70 eV do they all. The first polarisation lies at 8° from a and the last at 47° from a, 47° apart. In between, the strongest absorption falls back to 0.00 per μm, at 4.00 eV.", "Up to 11 eV, the mean ε₂, smoothed, has peaks of 1.0 at 7.0 eV, 0.56 at 8.0 eV and 5.3 at 9.5 eV.", "Sunlight (AM1.5G) offers 1.1 mA/cm² above the band gap of 3.19 eV, of which a film 500 nm thick on a mirror, with no reflection at its front, absorbs 0.0 by direct transitions. With only the radiative loss of a perfect absorber with that gap, a film's efficiency would be 0.1%.", "A weaker band lies below the main absorption, and the onset at 1 per μm may be either's.", "The remaining notes are on the crystal's structure and ground state.", "The magnetic order is undecided, since the lowest states are too close to rank with confidence."]}, "run_times": {"this_property": ["HSE06 single point with band energies (15 atoms, 40 k-points, bands at 5 k-points, spin-polarised): 53 s on 16 vCPUs (AMD EPYC).", "r²SCAN+rVV10 single point with independent-particle optics, 2 runs (15 atoms, 196 k-points, spin-polarised): 52 s (1 k-point for the optics, 32 empty bands) and 9.3 min (56 empty bands) on 16 vCPUs (AMD EPYC).", "Together these used 2.9 vCPU-hours."]}}